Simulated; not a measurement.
{"formula": "Sc3NiAu2Zn3", "space_group": "P-62m", "property": "electric field gradients and quadrupole couplings", "method": {"name": "r²SCAN", "program": "dft", "known_error": "These runs use's own PAW data, which differ from the ground state's."}, "notes": ["The gradients are for atoms at rest. Vzz is the tensor's principal value of largest size. A coupling is the size of eQVzz/h, for the isotope's tabulated quadrupole moment Q (Stone, IAEA, INDC(NDS)-0833, 2021).", "Spin–orbit coupling is left out, which can move the gradients at and beside Au. In our tests it moved some heavy elements' by next to nothing, and Bi's in Bi₂Se₃ by over half."], "caution": "Some of these results are doubtful; see the notes after them.", "values": {"sites": {"Sc": {"Vzz_1e21_V_per_m2": -1.02, "asymmetry": 0.02, "isotope": "45Sc", "quadrupole_coupling_size_MHz": 5.41, "highest_NQR_line_MHz": 1.16}, "Ni": {"Vzz_1e21_V_per_m2": null}, "Au": {"Vzz_1e21_V_per_m2": 13.4, "asymmetry": 0.0, "Vzz_axis": "along c", "isotope": "197Au", "quadrupole_coupling_size_MHz": 177, "highest_NQR_line_MHz": 88.6}, "Zn": {"Vzz_1e21_V_per_m2": 1.4, "asymmetry": 0.07, "isotope": "67Zn", "quadrupole_coupling_size_MHz": 4.12, "highest_NQR_line_MHz": 1.23}}}, "structure": {"cell": {"a": 6.934, "c": 3.724}, "sites": [["Sc", "3f", 0.3928, 0, 0], ["Ni", "1a", 0, 0, 0], ["Au", "2d", "1/3", "2/3", 0.5], ["Zn", "3g", 0.7646, 0, 0.5]], "relaxed_in": "r²SCAN", "starting_structure": "a calculated one from the Open Quantum Materials Database"}, "ground_state": {"method": "r²SCAN", "program": "dft", "energy_above_hull_meV_per_atom": 5, "magnetic_order": "none"}, "notes_on_the_results": {"notes": ["In 10²¹ V/m², Vzz comes out as +0.44 (asymmetry 0.00) at Ni. That isn't given as a value, since it changes much with the k-points.", "By Löwdin's projections in the DFT code, Au's d orbitals hold 9.61 electrons, and dxy + dx²−y² − (dxz + dyz)/2 − dz² is +0.01, with z along the axis of Vzz. These counts move charge from anions to cations, so they compare only between sites with like neighbours, and to about 0.03 electron. A positive imbalance makes Vzz more positive, but uneven p orbitals, which aren't counted, often outweigh it.", "The gradient at Au is less sure than the known error says. Those of linear gold(I) were 11 to 38% too small, and those of square-planar gold(III) up to 1.9 mm/s off, most of all where the measured one is near zero.", "At Sc and Zn, a coarser mesh of k-points may change the gradient by up to a quarter, or by 0.04 × 10²¹ V/m² where it is small."]}, "run_times": {"this_property": ["r²SCAN single point with electric field gradients (9 atoms, 3,168 k-points): 79 s on 4 vCPUs (Intel Xeon).", "r²SCAN single point with electric field gradients on a coarser k-mesh as a check (9 atoms, 1,377 k-points): 88 s on 4 vCPUs (Intel Xeon).", "r²SCAN single point (9 atoms, 686 k-points): 54 s on 4 vCPUs (Intel Xeon).", "Together these used 15 vCPU-minutes."]}}